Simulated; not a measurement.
{"formula": "Mg14NiZn", "space_group": "P-6m2", "property": "optical response and colour of a metal", "method": {"name": "r²SCAN", "program": "dft", "known_error": "In our tests on 21 metals, its reflectance near 633 nm missed the measured one by 4 percentage points in the median, but by 19 to 28 in copper, TiN and AuAl₂, and in an earlier test by 38 in VN."}, "notes": ["The spectrum is that of independent particles, without local fields or spin–orbit coupling. The free electrons' damping isn't calculated, but taken as 0.1 eV. The transitions between bands are smeared by 0.1 eV, and their lifetimes, which would smooth peaks and dips, are left out.", "A reflectance is a flat surface's at normal incidence, and the colour is that of its mirror reflection in daylight. They and ε are means over polarisations. The film is free-standing and has that mean ε, and the sunlight is AM1.5G. The sphere is far smaller than the wavelength, and a value for a range is a mean over photon energy.", "The lowest plasmon is taken as the first energy at which ε₁ rises through zero with an ε₂ under 2, or under 5 if that zero is sharp. The strongest peak of energy loss can lie far higher. Over 8 eV ε₁ often grazes zero, so the plasmon can be many eV wide, and another zero could have counted. Its energy hasn't been tested against measurement."], "structure": {"cell": {"a": 6.213, "c": 9.809}, "sites": [["Mg", "2g", 0, 0, 0.2526], ["Mg", "3j", 0.8347, 0.1653, 0], ["Mg", "3k", 0.8327, 0.1673, 0.5], ["Mg", "6n", 0.4931, 0.5069, 0.2437], ["Ni", "1c", "1/3", "2/3", 0], ["Zn", "1d", "1/3", "2/3", 0.5]], "relaxed_in": "r²SCAN", "starting_structure": "a calculated one from the Alexandria database"}, "values": {"unscreened_plasma_energy_of_free_electrons_eV": 5.33, "polarisation_of_plasmon_and_onset": "none, as they are those of the mean ε", "lowest_plasmon_eV": 11.32, "interband_onset_eV": null, "reflectance_percent": {"450 nm": 87, "550 nm": 86, "633 nm": 85, "650 nm": 84}, "permittivity_at_633_nm": {"ε1": -34, "ε2": 20}, "interband_ε2": {"0.5 eV": 70, "0.75 eV": 62, "1 eV": 93, "1.25 eV": 58, "1.5 eV": 45, "2 eV": 18, "3 eV": 4.0, "5 eV": 0.86}, "plasmonic_quality_−ε1/ε2_at_633_nm": 1.7, "colour_CIELAB": {"L*": 94, "a*": 0, "b*": -1, "C*": 1}, "sunlight_absorbed_by_an_opaque_piece_percent": 17, "daylight_through_a_10_nm_film_percent": 17, "width_of_hyperbolic_range_eV": 0.0, "absorption_of_a_small_sphere_in_water_um2_per_um3": {"400 to 700 nm": 5.8, "700 to 1350 nm": 1.8}, "mean_interband_ε2_from_800_to_2500_nm": 67}, "ground_state": {"method": "r²SCAN", "program": "dft", "energy_above_hull_meV_per_atom": 74, "magnetic_order": "none"}, "notes_on_the_results": {"notes": ["With the transitions between bands, the lowest plasmon lies at 11.32 eV, where the mean ε₁ rises through zero and ε₂, with the free electrons' part, is 0.15.", "Up to 8 eV, the mean ε₂ of the transitions between bands has a local peak of 94 at 1.0 eV. It is already over 1 at 0.3 eV, the lowest energy that is looked at, so no onset is given. A clear window, in which it stays under 1 just above the plasmon, is looked for only where the plasmon lies under 5 eV.", "The absorption of a small sphere of it in water has no strong, clear peak between 0.5 and 5 eV, but rises to 300 μm² per μm³ by 5 eV. The sphere's plasmon needs ε₁ near −3.5 and a small ε₂."]}, "run_times": {"this_property": ["r²SCAN single point with independent-particle optics (16 atoms, 245 k-points, 188 bands, k·p interpolation between the k-points): 3.2 min on 4 vCPUs (Intel Xeon)."]}}